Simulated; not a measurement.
{"formula": "Y4ScIn3", "space_group": "R-3m", "property": "magnetic ground state among collinear orders", "method": {"name": "r²SCAN", "program": "dft", "known_error": "On metals with no moment on V to Ni or in an f shell in our tests, it told rightly whether a magnet has a net moment or is an antiferromagnet in 4 of 7, gave moments to 7 of 18 that have no magnetic order, and made weak magnets' moments several times too large. Its competing phases and elements may have used any of our builds. Put on one zero, their energies agreed within 0.13 meV per atom in nine of ten, but about one magnetic run in fifty ended in another state."}, "notes": ["The moments are spins alone, and a site's is that within a sphere whose radius is about 0.4 of its atom's shortest bond.", "A label such as Y1 counts that element's sites, in the structure's order.", "r²SCAN can give a metal moments that are too large, or that the real one lacks, and can choose the wrong order."], "caution": "Some of these results are doubtful; see the notes after them.", "structure": {"cell": {"a": 5.327, "c": 26.576}, "sites": [["Y", "6c", 0, 0, 0.1283], ["Y", "6c", 0, 0, 0.3812], ["Sc", "3a", 0, 0, 0], ["In", "3b", 0, 0, 0.5], ["In", "6c", 0, 0, 0.2613]], "relaxed_in": "r²SCAN", "starting_structure": "a calculated one from the Alexandria database"}, "values": {"magnetic_order": "antiferromagnetic", "kind_of_order_is_decided_in_this_method": true, "net_moment_μB_per_formula_unit": 0.0, "site_moments_μB": {"Y1": [0.08, -0.08], "Y2": [0.12, -0.12], "Sc": [0.74, -0.74]}, "list_of_orders": [{"order": "the ground state's order (spins opposed in 2/3 of the Sc–Sc pairs at 5.32 Å and 1/3 at 9.39 Å)", "energy_meV_per_magnetic_atom": -1.1}, {"order": "parallel spins", "energy_meV_per_magnetic_atom": 0}, {"order": "spins opposed in 2/3 of the Sc–Sc pairs at 5.32 Å and 2/3 at 9.39 Å", "energy_meV_per_magnetic_atom": 1.6}, {"order": "spins opposed in none of the Sc–Sc pairs at 5.32 Å and all at 9.39 Å", "energy_meV_per_magnetic_atom": 9.1}]}, "ground_state": {"method": "r²SCAN", "program": "dft", "energy_above_hull_meV_per_atom": 92}, "notes_on_the_results": {"notes": ["By their coarse meshes of k-points, the list's energies can be several meV off.", "Spins are opposed in 2/3 of the Sc–Sc pairs at 5.33 Å. The spins form alternating (101) layers, 4.5 Å apart.", "This is the lowest state found from five collinear starts. The list's distances and energies, per Sc, are from rougher runs with fewer k-points, on the structure relaxed from parallel spins. With the two compared states relaxed and with the full k-points, this state lies 17.2 meV per Sc below parallel spins. The list leaves out the state without moments, which lies at +99.", "In its magnetic order, a distortion strains the crystal by up to 2.3% and shifts atoms by up to 0.02 Å, which is averaged out in the structure that is given."]}}